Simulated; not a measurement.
{"film": "amorphous In–Ga–Zn oxide (In:Ga:Zn = 5:1:6)", "defect": "one added H", "method": "Plane-wave PAW DFT in VASP 6.6.1, with the potentials In_d, Ga_d_GW, Zn, O and H, at 450 eV, in a periodic amorphous cell of about 72 metal atoms, made self-consistent at the one k-point (¼, ¼, ¼). Each run begins with a rough one in PBEsol, which in a charged cell gives a BRMIX warning, as it starts from neutral atoms. Every run is a single point at a structure that r²SCAN relaxed in our DFT code, in a cell that a learned potential had quenched. A defect's structure is a minimum from a search about one site. It needn't be the lowest there, nor its charge the stable one. The cell has one defect for about 100 O, and a uniform background cancels any charge. Its O are matched to the perfect film's by the least movement, which also names any vacant site, and a distance from the defect is from the nearest of that site and its H. r²SCAN and LAK are meta-GGAs, and HSE06 is a screened hybrid. A quadrupole coupling, as NMR sees it, is C_Q = eQV_zz/h, where V_zz is the largest principal value in size of the electric field gradient at the nucleus, with the atoms at rest and no spin. η is that tensor's asymmetry, from 0 to 1, and near 1 the sign of C_Q means little. Q is 2.85783 for ²H, −25.58 for ¹⁷O, 772 for ¹¹⁵In, 107 for ⁷¹Ga and 122 for ⁶⁷Zn, in mb (Pyykkö, Mol. Phys. 116, 1328, 2018), the last good to 8%. The cores are frozen, so their polarisation is left out. The atoms described are any H, any hydroxyl's O, the nearest metal to any H on metal and, where electrons are trapped, the nearby metal or pair of metals whose spheres gain most s electrons in r²SCAN. Beside an H, those must also match the metals that hold the electrons in our DFT code. If that leaves no O or no metal, the most changed one is added, which is that within 4 Å whose 1s level the defect moves most, up or down. In, Ga and Zn count as bonded to O within 2.65, 2.35 and 2.5 Å, and to H within 2.45, 2.2 and 2.25, and H to O within 1.3.", "film's_making": "The film is modelled by 7 cubic, periodic and stoichiometric cells of 162 atoms, with no surface and no hydrogen of their own. A learned potential cooled each from a melt, at 10 K/ps from 1,900 to 700 K, at no pressure. 1 more of this film's cells was dropped for beginning to crystallise. r²SCAN relaxed the cells to zero pressure, though a cube keeps a shear stress of about 1 GPa, and aged them: it put a vacancy (neutral, and +2) or a proton at each O, or a hydride beside each metal atom, relaxed, undid that and relaxed again, and kept any form that was over 0.04 eV lower with no O–O or metal–metal bond. A wider search can still find lower ones. A sputtered or ALD film isn't made so, and its structure may differ.", "known_errors": "Against PySCF's r²SCAN with all electrons in 11 small molecules, the gradients at In, Ga and Zn were on average 10 to 12% too small with the usual potentials, and 2 to 4% with semicore ones, which free the next s and p shells. With either they were about 4% too small at O, and 3% too large at H. In four cells of amorphous InGaZnO₄, semicore potentials raised In's by 10%, Ga's by 9% and Zn's by 4%. No value here is corrected for that. In five defects' cells with the usual potentials, a cutoff of 600 eV or four k-points moved an element's in r²SCAN by under 1% on average. No larger cell was tried, and no second code has repeated a film.", "lab_check": "Against seven measured couplings of Zn, Ga and O in crystalline oxides and hydroxides, r²SCAN's median miss was 20%, which misses our bar of 15%, LAK's 20% and HSE06's 18%. r²SCAN's were 20 to 26% too small at three Ga, 43% at the one Zn, and up to 17% too large at three O. With semicore potentials, which we tried afterwards, its median miss was 18%. We found none at In or H, or in a film.", "series": "Quadrupole couplings: added H atoms in amorphous In–Ga–Zn oxide (In:Ga:Zn = 5:1:6)", "cell": {"name": "cell 5, site 148", "atoms_with_no_defect": "In30 Ga6 Zn36 O90", "side_Å": 12.78, "film's_density_g/cm³": 6.14}, "charge": "−1", "hydrogen_is": "H on metal", "atoms_within_4_Å_of_the_defect_or_described_below,_by_their_numbers_in_this_cell,_xyz_in_Å": "H 162: 0.00 0.00 0.00; In 26: -0.54 -1.65 0.59; Ga 30: -1.09 0.33 -1.93; O 152: -0.83 -1.52 -1.76; O 133: 1.94 0.75 1.42; O 140: -1.99 1.45 -0.73; Zn 68: -1.98 1.11 1.33; Zn 56: 2.49 -1.05 0.47; O 114: -0.36 1.89 1.97; O 145: 2.15 -0.90 -1.55; O 148: -2.46 -0.81 1.18; O 147: -0.32 -1.05 2.68; Ga 31: 0.72 0.46 2.82; O 95: 0.27 1.53 -2.53; O 130: 1.38 -2.64 0.59; Ga 33: 0.91 -2.15 -2.11; Zn 42: 1.23 2.80 1.07; In 3: 2.39 1.20 -1.88; Zn 67: -0.95 3.02 -1.45; O 132: -1.40 -3.57 0.66; O 124: 0.41 3.88 -0.43", "about_this_form": ["This form came from a search for H on metal, which usually isn't the lowest at this charge: in r²SCAN a hydroxyl beside a metal–metal bond is often lower."], "nuclei": [{"nucleus": "²H of atom 162", "is": "an H on metal", "neighbours_(and_how_many_O_each_metal_has)": "In at 1.83 Å (5 O); nearest O at 2.46 and 2.52 Å", "C_Q_MHz": {"r²SCAN": 0.038, "LAK": 0.039, "HSE06": 0.039}, "η": {"r²SCAN": 0.24, "LAK": 0.24, "HSE06": 0.25}}, {"nucleus": "¹⁷O of atom 152", "is": "the most changed O within 4 Å", "neighbours_(and_how_many_O_each_metal_has)": "Ga at 1.88 Å (4 O), Ga at 1.88 Å (4 O), In at 2.37 Å (5 O), In at 2.48 Å (6 O)", "from_the_defect_Å": 2.46, "in_the_perfect_film": "Ga at 1.85 Å (4 O), Ga at 1.90 Å (4 O), In at 2.14 Å (5 O)", "moved_from_there_Å": 0.51, "in_the_perfect_film_in_r²SCAN": {"C_Q_MHz": 4.35, "η": 0.42}, "C_Q_MHz": {"r²SCAN": -3.3, "LAK": -3.14, "HSE06": -3.43}, "η": {"r²SCAN": 0.85, "LAK": 0.89, "HSE06": 0.83}}, {"nucleus": "¹¹⁵In of atom 26", "is": "the nearest metal to an H on metal", "neighbours": "O at 2.11, 2.16, 2.18, 2.18 and 2.37 Å; H at 1.83 Å; nearest metal Zn at 3.09 Å", "from_the_defect_Å": 1.83, "in_the_perfect_film": "O at 2.07, 2.11, 2.12, 2.12 and 2.14 Å; nearest metal Zn at 3.13 Å", "moved_from_there_Å": 0.21, "in_the_perfect_film_in_r²SCAN": {"C_Q_MHz": 160, "η": 0.86}, "C_Q_MHz": {"r²SCAN": -218, "LAK": -221, "HSE06": -229}, "η": {"r²SCAN": 0.91, "LAK": 0.89, "HSE06": 0.91}}], "other_atoms_within_4_Å": {"columns": "the atom (and its neighbours), its distance from the defect in Å, C_Q in MHz in the perfect film in r²SCAN, the same here in r²SCAN, LAK and HSE06, and η here in r²SCAN", "rows": ["Ga 30 (4 O) 2.24 -10.3 -12.8 -12.9 -13.4 0.42", "O 133 (InGaZn2) 2.51 1.79 1.52 1.54 1.51 0.90", "O 140 (InGaZn2) 2.57 -3.89 -4.03 -3.84 -4.25 0.53", "Zn 68 (4 O) 2.63 24.8 -19.8 -20.1 -20.5 0.99", "Zn 56 (4 O) 2.74 -24.7 -24.9 -25.3 -26.0 0.39", "O 114 (GaZn3) 2.75 -2.51 -2.34 -2.21 -2.39 0.73", "O 145 (InGaZn) 2.80 4.67 -4.88 -4.66 -5.09 0.91", "O 148 (In2Zn2) 2.85 -2.96 -2.90 -2.73 -3.05 0.29", "O 147 (InGaZn2) 2.90 2.50 -1.82 -1.75 -1.90 0.77", "Ga 31 (5 O) 2.95 12.4 14.1 14.4 14.6 0.24", "O 95 (InGaZn2) 2.96 1.88 2.01 1.89 2.15 0.71", "O 130 (In2Zn) 3.04 4.22 3.74 3.50 3.95 0.91", "Ga 33 (4 O) 3.14 25.2 22.7 22.8 23.5 0.97", "Zn 42 (5 O) 3.24 13.3 13.5 13.9 13.4 0.27", "In 3 (5 O) 3.27 184 191 190 209 0.61", "Zn 67 (4 O) 3.48 26.0 26.8 27.3 27.6 0.94", "O 132 (In2Ga) 3.90 4.54 5.06 4.72 5.31 0.35", "O 124 (Zn4) 3.93 2.41 2.62 2.51 2.69 0.25"]}, "run_times": ["r²SCAN ground state, with core levels and field gradients, in VASP, 2 runs (162 to 163 atoms): 504 to 630 s each on 16 vCPUs (Intel Xeon).", "LAK ground state, with core levels and field gradients, in VASP (163 atoms): 624 s on 16 vCPUs (Intel Xeon).", "HSE06 ground state, with core levels and field gradients, in VASP (163 atoms): 3,312 s on 16 vCPUs (AMD EPYC)."]}